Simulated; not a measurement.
{"formula": "Ba5LaSi6", "space_group": "Pnma", "property": "electric field gradients and quadrupole couplings", "method": {"name": "r²SCAN", "program": "dft", "known_error": "In our tests on 74 crystals, none a known magnet or with a U, 83 quadrupole couplings lay typically 10% from the measured ones, but small ones can be far off, and in four salts with nearly degenerate d orbitals Fe's Mössbauer splittings were mostly 1.6 to 3 times too large."}, "notes": ["The gradients are for atoms at rest. Vzz is the tensor's principal value of largest size. A coupling is the size of eQVzz/h, for the isotope's tabulated quadrupole moment Q (Stone, IAEA, INDC(NDS)-0833, 2021). A site's number counts its element's sites in the structure's order.", "The gradients are those of the magnetic state, whose order, uneven filling of the orbitals or slight distortion can give a site a gradient or an asymmetry that the structure's symmetry forbids. Where it makes a site's atoms differ, the largest is given. An NQR line leaves out the hyperfine field of that order, which would split it.", "The remaining notes are on the crystal's structure and ground state.", "r²SCAN can give a metal moments that are too large, or that the real one lacks, and can choose the wrong order."], "caution": "Some of these results are doubtful; see the notes after them.", "structure": {"cell": {"a": 17.37, "b": 4.905, "c": 17.973}, "sites": [["Ba", "4c", 0.0287, 0.25, 0.0924], ["Ba", "4c", 0.1609, 0.25, 0.8693], ["Ba", "4c", 0.1733, 0.25, 0.2698], ["Ba", "4c", 0.4232, 0.25, 0.9413], ["Ba", "4c", 0.4299, 0.25, 0.1932], ["La", "4c", 0.2471, 0.25, 0.068], ["Si", "4c", 0.1359, 0.25, 0.5661], ["Si", "4c", 0.2142, 0.25, 0.679], ["Si", "4c", 0.2234, 0.25, 0.458], ["Si", "4c", 0.3468, 0.25, 0.6401], ["Si", "4c", 0.3552, 0.25, 0.5052], ["Si", "4c", 0.4554, 0.25, 0.7225]], "relaxed_in": "r²SCAN", "starting_structure": "a calculated one from the Materials Project"}, "values": {"sites": {"Ba1": {"Vzz_1e21_V_per_m2": 2.32, "asymmetry": 0.55, "isotope": "137Ba", "quadrupole_coupling_size_MHz": 13.2, "highest_NQR_line_MHz": 6.94}, "Ba2": {"Vzz_1e21_V_per_m2": -8.04, "asymmetry": 0.55, "isotope": "137Ba", "quadrupole_coupling_size_MHz": 45.9, "highest_NQR_line_MHz": 24.1}, "Ba3": {"Vzz_1e21_V_per_m2": -1.14, "asymmetry": 0.72, "isotope": "137Ba", "quadrupole_coupling_size_MHz": 6.5, "highest_NQR_line_MHz": 3.52}, "Ba4": {"Vzz_1e21_V_per_m2": -4.88, "asymmetry": 0.58, "isotope": "137Ba", "quadrupole_coupling_size_MHz": 27.8, "highest_NQR_line_MHz": 14.7}, "Ba5": {"Vzz_1e21_V_per_m2": 12.3, "asymmetry": 0.54, "isotope": "137Ba", "quadrupole_coupling_size_MHz": 70.0, "highest_NQR_line_MHz": 36.6}, "La": {"Vzz_1e21_V_per_m2": -8.99, "asymmetry": 0.1, "Vzz_axis": "along b", "isotope": "139La", "quadrupole_coupling_size_MHz": 44.8, "highest_NQR_line_MHz": 9.59}, "Si1": {"Vzz_1e21_V_per_m2": 3.74, "asymmetry": 0.72}, "Si2": {"Vzz_1e21_V_per_m2": 3.25, "asymmetry": 0.19}, "Si3": {"Vzz_1e21_V_per_m2": 3.62, "asymmetry": 0.49}, "Si4": {"Vzz_1e21_V_per_m2": -2.45, "asymmetry": 1.0}, "Si5": {"Vzz_1e21_V_per_m2": 3.35, "asymmetry": 0.28}, "Si6": {"Vzz_1e21_V_per_m2": 3.2, "asymmetry": 0.32}}}, "ground_state": {"method": "r²SCAN", "program": "dft", "energy_above_hull_meV_per_atom": 3, "magnetic_order": "ferromagnetic", "kind_of_order_is_decided_in_this_method": false}, "notes_on_the_results": {"notes": ["At Ba1, Ba2, Ba3, Ba4, Ba5, Si1, Si2, Si3, Si4, Si5 and Si6, a coarser mesh of k-points may change the gradient by up to a quarter, or by 0.04 × 10²¹ V/m² where it is small.", "Where the asymmetry is near 1, Vzz's sign and axis say little.", "The remaining notes are on the crystal's structure and ground state.", "The magnetic order is undecided, since a rougher run with opposed spins, which are slight within the atomic spheres, ended near or below parallel spins and wasn't followed up."]}, "run_times": {"this_property": ["r²SCAN single point with electric field gradients, 2 runs (48 atoms, spin-polarised): 3.0 min (40 k-points) and 6.3 min (99 k-points) on 16 vCPUs (AMD EPYC)."]}}